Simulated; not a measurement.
{"formula": "Sc10RuAl3", "space_group": "P6_3/mmc", "property": "Mössbauer parameters", "of": {"nucleus": "99Ru"}, "method": {"name": "r²SCAN", "program": "dft", "known_error": "In our tests its isomer shifts missed 11 measured ones by 0.06 mm/s on average, of a range of 1.9."}, "notes": ["The parameters are for atoms at rest. Velocities are for the γ ray of 89.4 keV. The coupling is eQVzz, for the excited level's tabulated quadrupole moment Q of +231 mb (Stone, IAEA, INDC(NDS)-0833, 2021).", "The isomer shift is against Ru metal, from the density at the nucleus by a straight line that is fitted to the measured shifts of 11 sites. Four of those are complex ions, which we calculated in salts of our own choice. We haven't compared this nucleus's calculated couplings with measured ones."], "structure": {"cell": {"a": 8.895, "c": 8.924}, "sites": [["Sc", "2a", 0, 0, 0], ["Sc", "6h", 0.5398, 0.0796, 0.25], ["Sc", "12k", 0.2076, 0.4152, 0.0576], ["Ru", "2c", "1/3", "2/3", 0.25], ["Al", "6h", 0.8868, 0.7736, 0.25]], "relaxed_in": "r²SCAN", "starting_structure": "a guess, made by putting other elements into another crystal's structure, and relaxing or resizing it with learned potentials"}, "values": {"sites": {"Ru": {"isomer_shift_mm_per_s": 0.46, "quadrupole_coupling_mm_per_s": 1.11, "Vzz_1e21_V_per_m2": 14.3, "asymmetry": 0, "Vzz_axis": "along c"}}}, "ground_state": {"method": "r²SCAN", "program": "dft", "energy_above_hull_meV_per_atom": 6, "magnetic_order": "none"}, "notes_on_the_results": {"notes": ["By Löwdin's projections, Ru's d orbitals hold 7.67 electrons, and dxy + dx²−y² − (dxz + dyz)/2 − dz² is −0.05, with z along the axis of Vzz. These counts move charge from anions to cations, so they compare only between sites with like neighbours, and to about 0.03 electron. A positive imbalance makes Vzz more positive, but uneven p orbitals, which aren't counted, often outweigh it."]}, "run_times": {"this_property": ["r²SCAN single point with electric field gradients, 2 runs (28 atoms): 12 s (5×5×5 k-mesh) and 22 s (6×6×6 k-mesh) on 16 vCPUs (AMD EPYC).", "r²SCAN single point (28 atoms, 6×6×6 k-mesh): 34 s on 16 vCPUs (Intel Xeon).", "Together these used 18 vCPU-minutes."]}}